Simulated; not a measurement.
{"formula": "La4Au2O9", "space_group": "Pbcn", "property": "electric field gradients and quadrupole couplings", "method": {"name": "r²SCAN", "program": "dft", "known_error": "These runs use's own PAW data, which differ from the ground state's."}, "notes": ["The gradients are for atoms at rest. Vzz is the tensor's principal value of largest size. A coupling is the size of eQVzz/h, for the isotope's tabulated quadrupole moment Q (Stone, IAEA, INDC(NDS)-0833, 2021). A site's number counts its element's sites in the structure's order.", "Spin–orbit coupling is left out, which can move the gradients at and beside Au. In our tests it moved some heavy elements' by next to nothing, and Bi's in Bi₂Se₃ by over half.", "The remaining notes are on the crystal's structure and ground state.", "In our tests on compounds of Rh, Ir, Pd, Pt or Au with oxygen or a halogen, the gap in r²SCAN was typically 30 to 50% narrower than HSE06's, which may itself be too wide."], "caution": "Some of these results are doubtful; see the notes after them.", "structure": {"cell": {"a": 12.121, "b": 6.342, "c": 12.123}, "sites": [["La", "8d", 0.0111, 0.243, 0.089], ["La", "8d", 0.1598, 0.1989, 0.7641], ["Au", "8d", 0.229, 0.4217, 0.511], ["O", "4c", 0, 0.0228, 0.25], ["O", "8d", 0.0799, 0.391, 0.5859], ["O", "8d", 0.1181, 0.0554, 0.9475], ["O", "8d", 0.1643, 0.4436, 0.356], ["O", "8d", 0.1991, 0.1189, 0.1566]], "relaxed_in": "r²SCAN", "starting_structure": "a measured one from the Crystallography Open Database"}, "values": {"sites": {"La1": {"Vzz_1e21_V_per_m2": -13.1, "asymmetry": 0.99, "isotope": "139La", "quadrupole_coupling_size_MHz": 65.1, "highest_NQR_line_MHz": 12.5}, "La2": {"Vzz_1e21_V_per_m2": 17.5, "asymmetry": 0.98, "isotope": "139La", "quadrupole_coupling_size_MHz": 87.1, "highest_NQR_line_MHz": 16.7}, "Au": {"Vzz_1e21_V_per_m2": 12.0, "asymmetry": 0.27, "Vzz_axis": "at 89° to its shortest bond (to O)", "isotope": "197Au", "quadrupole_coupling_size_MHz": 159, "highest_NQR_line_MHz": 80.3}, "O1": {"Vzz_1e21_V_per_m2": 1.81, "asymmetry": 0.44, "isotope": "17O", "quadrupole_coupling_size_MHz": 1.12, "highest_NQR_line_MHz": 0.325}, "O2": {"Vzz_1e21_V_per_m2": 13.7, "asymmetry": 0.02, "isotope": "17O", "quadrupole_coupling_size_MHz": 8.46, "highest_NQR_line_MHz": 2.54}, "O3": {"Vzz_1e21_V_per_m2": 12.5, "asymmetry": 0.09, "isotope": "17O", "quadrupole_coupling_size_MHz": 7.76, "highest_NQR_line_MHz": 2.32}, "O4": {"Vzz_1e21_V_per_m2": 12.8, "asymmetry": 0.02, "isotope": "17O", "quadrupole_coupling_size_MHz": 7.92, "highest_NQR_line_MHz": 2.37}, "O5": {"Vzz_1e21_V_per_m2": 13.3, "asymmetry": 0.15, "isotope": "17O", "quadrupole_coupling_size_MHz": 8.25, "highest_NQR_line_MHz": 2.47}}}, "ground_state": {"method": "r²SCAN", "program": "dft", "energy_above_hull_meV_per_atom": 7, "magnetic_order": "none"}, "notes_on_the_results": {"notes": ["By Löwdin's projections in the DFT code, Au's d orbitals hold 9.03 electrons, and dxy + dx²−y² − (dxz + dyz)/2 − dz² is −0.65, with z along the axis of Vzz. These counts move charge from anions to cations, so they compare only between sites with like neighbours, and to about 0.03 electron. A positive imbalance makes Vzz more positive, but uneven p orbitals, which aren't counted, often outweigh it.", "The gradient at Au is less sure than the known error says. Those of linear gold(I) were 11 to 38% too small, and those of square-planar gold(III) up to 1.9 mm/s off, most of all where the measured one is near zero.", "Where the asymmetry is near 1, Vzz's sign and axis say little."]}, "run_times": {"this_property": ["r²SCAN single point with electric field gradients (60 atoms, 54 k-points): 3.6 min on 4 vCPUs (Intel Xeon).", "r²SCAN single point (60 atoms, 54 k-points): 73 s on 16 vCPUs (AMD EPYC).", "Together these used 34 vCPU-minutes."]}}